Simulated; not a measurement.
{"formula": "Li5TaO5", "space_group": "C2/c", "property": "large polarons", "method": {"name": "r²SCAN, by Fröhlich's model and Feynman's solution of it, from the band masses, the Born charges and the vibrations at Γ", "program": "dft", "known_error": "In our tests on six simple semiconductors and halides, the electrons' coupling lay within 20% of the value that follows from measurements in five (listed by Devreese, arXiv:cond-mat/0004497) and was half of it in CuCl (whose measured phonon we took from memory), and holes, edges of d or f bands and compounds of Pb, Bi or Po weren't tested."}, "notes": ["Spin–orbit coupling is left out. Where an edge is made of the levels of Ta, other than s levels, it can change that carrier's mass severalfold, and the other values change with the mass.", "Masses are in electron masses, at the polar phonons' energy from each band edge, and α is the Fröhlich coupling. The model leaves out short-range forces, which can trap a carrier whatever its α.", "Here k is in the reciprocal vectors of the cell that is given.", "The remaining notes are on the crystal's structure and ground state.", "In a wide-gap oxide of Ti, V, Nb, Ta, Mo or W, the gap in r²SCAN is typically 0 to 15% below the measured edge of absorption, by our tests."], "caution": "Some of these results are doubtful; see the notes after them.", "values": {"electron_frohlich_coupling": 2.61, "electron_polaron_binding_meV": 215, "electron_polaron_mass_m_e": 1.3, "hole_frohlich_coupling": null, "hole_polaron_binding_meV": null, "hole_polaron_mass_m_e": null, "mean_longitudinal_polar_phonon_meV": 79}, "structure": {"cell": {"a": 5.664, "b": 9.209, "c": 8.971, "beta": 104.5}, "sites": [["Li", "4e", 0, 0.1703, 0.25], ["Li", "8f", 0.1243, 0.3256, 0.0601], ["Li", "8f", 0.1583, 0.1148, 0.5415], ["Ta", "4e", 0, 0.5875, 0.25], ["O", "4e", 0, 0.3855, 0.25], ["O", "8f", 0.1586, 0.3312, 0.6061], ["O", "8f", 0.1871, 0.1127, 0.0883]], "relaxed_in": "r²SCAN", "starting_structure": "a calculated one from the Materials Project"}, "ground_state": {"method": "r²SCAN", "program": "dft", "energy_above_hull_meV_per_atom": 42, "magnetic_order": "none"}, "notes_on_the_results": {"notes": ["ε∞ is 3.03 and ε₀ is 9.61, and 1/ε∞ − 1/ε₀, as a mean over directions, is 0.223. The longitudinal polar modes that screen most lie between 53 and 103 meV.", "Electrons, at Γ: the conductivity mass is 0.77, and α uses ⟨√m⟩² = 0.77. Summed over the polar modes, α is 2.61, and with a mean phonon of 79 meV the length √(ħ/2mω) is 7.9 Å. The polaron is bound by 215 meV, and its mass is 1.3.", "Holes, at a point near k = (0.01, 0.75, −0.35): the conductivity mass is 4.2, and α uses ⟨√m⟩² = 6.7. Summed over the polar modes, α is 7.70, and with a mean phonon of 79 meV the length √(ħ/2mω) is 2.7 Å. The polaron is bound by 726 meV, and its mass is 1200. With the band's anisotropy, the coupling is taken to add to the polaron's mass as α = 12.09 would in a round band. By direction and band, the masses run from about 1.6 to 34 or more, so one mass stands for them only roughly. The polaron's binding and mass are unsure, since so strongly coupled a carrier may well trap itself and hop, which a large polaron's model doesn't describe. None of these numbers for the holes counts as a value, since in r²SCAN another valley at a point near k = (0.03, 0, −0.39), or a flat stretch of the band, lies within 0.05 eV of their edge, and the model leaves that out.", "The remaining notes are on the crystal's structure and ground state.", "Another structure of this formula, one from the Materials Project in space group C2/m, lies 38 meV per atom below the crystal."]}, "run_times": {"this_property": ["r²SCAN DFPT Γ-point phonons, permittivity and Born charges with their ground state (22 atoms, 45 k-points, further k-points of its own for the field's response): 37 s on 16 vCPUs (AMD EPYC).", "r²SCAN single point with band energies, 2 runs (22 atoms, 45 k-points): 9 s (bands at 105 k-points) and 21 s (bands at 393 k-points) on 16 vCPUs (AMD EPYC).", "r²SCAN single point with band energies, 3 runs (22 atoms, 45 k-points): from 9 s (bands at 1 k-point) to 11 s (bands at 10 k-points) on 4 vCPUs (AMD EPYC), summing to 31 s.", "Together these used 20 vCPU-minutes."]}}